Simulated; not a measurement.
{"formula": "GdNiBi", "space_group": "F-43m", "property": "electronic permittivity and Born charges", "method": {"name": "HSE06 perturbation theory, with the ions held, on the structure from r²SCAN, in its magnetic order and averaged over that order's domains", "program": "dft", "known_error": "In our tests of HSE06 on 15 magnetic insulators, beside four in which it gave no value or didn't finish, the electronic permittivity was typically 6% from the measured one, and no crystal's mean error was much over 10%, except in two compounds of Eu, whose values were 20 and 51% too high."}, "notes": ["The indices and the reflectance, at normal incidence, hold well below the gap and above the vibrations, and the polarisability is by Clausius and Mossotti's relation.", "The structure's stability wasn't tested in HSE06.", "The values leave out spin–orbit coupling.", "The remaining notes are on the crystal's structure and ground state.", "Without spin–orbit coupling, the gap in r²SCAN of a compound of Pb, Bi or Po can be far wider than the real one, as it is in PbTe and Bi₂Te₃.", "r²SCAN can choose the wrong magnetic order, or give one to a crystal that really has none."], "caution": "Some of these results are doubtful; see the notes after them.", "values": {"electronic_permittivity": 17.9, "refractive_index": 4.24, "principal_refractive_indices": [4.236, 4.236, 4.236], "birefringence": 0.0, "reflectance_below_the_gap": 0.382, "electronic_polarisability_Å3_per_formula_unit": 13.9, "electronic_permittivity_tensor": [[17.9, 0, 0], [0, 17.9, 0], [0, 0, 17.9]], "born_charges_e": [{"site": "Gd", "mean": 2.33}, {"site": "Ni", "mean": -1.88}, {"site": "Bi", "mean": -0.45}]}, "structure": {"cell": {"a": 6.491}, "sites": [["Gd", "4a", 0, 0, 0], ["Ni", "4c", 0.25, 0.25, 0.25], ["Bi", "4b", 0.5, 0.5, 0.5]], "relaxed_in": "r²SCAN", "starting_structure": "a calculated one from the Materials Project"}, "ground_state": {"method": "r²SCAN", "program": "dft", "energy_above_hull_meV_per_atom": 4, "magnetic_order": "antiferromagnetic"}, "notes_on_the_results": {"notes": ["Where the gap without exact exchange is narrow or closed, as it is here, HSE06's electronic permittivity can be far off."]}, "run_times": {"this_property": ["HSE06 single point (6 atoms, 64 k-points, spin-polarised): 18 s on 16 vCPUs (Intel Xeon).", "HSE06 DFPT permittivity and Born charges with their ground state (6 atoms, 64 k-points, 784-point non-uniform k-mesh for the field's response in a reduced basis, 3×3×3 k-mesh for the exact exchange in that response, spin-polarised): 40 min on 32 vCPUs (Intel Xeon).", "Together these used 21 vCPU-hours."]}}